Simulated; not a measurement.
{"formula": "Rb2PdBrCl3", "space_group": "Amm2", "property": "band gap under pressure", "method": {"name": "r²SCAN+rVV10, from cells of slightly less and more volume with the shape and atoms relaxed, at 0 K", "program": "dft", "known_error": "In our tests of r²SCAN on nine mostly stiff crystals without moments, the gap's dE/d ln V was on average 1.0 eV from the measured one and its dE/dP 7 meV per GPa, though a soft crystal's error per GPa can be many times that."}, "notes": ["The remaining notes are on the crystal's structure and ground state.", "In our tests on compounds of Rh, Ir, Pd, Pt or Au with oxygen or a halogen, the gap in r²SCAN+rVV10 was typically 30 to 50% narrower than HSE06's, which may itself be too wide."], "caution": "Some of these results are doubtful; see the notes after them.", "values": {"gap_slope_with_pressure_meV_per_GPa": -65.2, "gap_slope_with_log_volume_eV": 0.97, "least_direct_gap_slope_with_log_volume_eV": 0.97, "hydrostatic_bulk_modulus_GPa": 14.8}, "structure": {"cell": {"a": 4.307, "b": 10.518, "c": 9.992}, "sites": [["Rb", "4d", 0, 0.2399, 0], ["Pd", "2b", 0.5, 0, 0.252], ["Br", "2b", 0.5, 0, 0.4965], ["Cl", "2b", 0.5, 0, 0.0181], ["Cl", "4e", 0.5, 0.2204, 0.2514]], "relaxed_in": "r²SCAN+rVV10", "starting_structure": "a calculated one from the Open Quantum Materials Database"}, "ground_state": {"method": "r²SCAN+rVV10", "program": "dft", "energy_above_hull_meV_per_atom": 1, "band_gap_eV": 1.67, "magnetic_order": "none"}, "notes_on_the_results": {"notes": ["With 2% less and more volume (steps of 0.02 in ln V), and the shape and atoms relaxed, the pressure changes by +0.31 and −0.28 GPa, which is a bulk modulus of 14.8 GPa. Each 1% of volume changes a by 0.31%, b by 0.29% and c by 0.40%.", "The r²SCAN+rVV10 gap changes by −20 meV when squeezed and by +19 meV when stretched, so dE/d ln V is 0.97 eV and dE/dP is −65.2 meV per GPa.", "The gap stays direct, so the least direct gap has nearly the same slope.", "A slope of under 1 eV in the volume is within the method's error, so even its sign is unsure."]}, "run_times": {"this_property": ["r²SCAN+rVV10 relaxation in a fixed cell, 6 runs (7 atoms, 168 k-points): from 6 s (1 step) to 19 s (3 steps) on 16 vCPUs, summing to 84 s.", "r²SCAN+rVV10 single point with band energies, 3 runs (7 atoms, 48 k-points, bands at 31 k-points): 9 to 13 s each on 4 vCPUs, summing to 34 s.", "Together these used 25 vCPU-minutes."]}}